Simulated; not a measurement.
{"formula": "BaDy2CuO5", "space_group": "Pnma", "property": "the electronic and static permittivities, Born charges and optical vibrations at Γ", "method": {"name": "the dielectric response, starting from the crystal as relaxed in LDA", "program": "our DFT code", "run_in": "LDA", "as_run": ["Our DFT code calculated the response to a field and the vibrations at Γ by perturbation theory in LDA, for the relaxed crystal, in its magnetic order and averaged over that order's domains. The k-mesh may be coarse for the vibrations. It wasn't refined further, since a small error in their forces would change the static permittivity by under 4%."], "by_quantity": ["birefringence: LDA, of the electrons alone, at long wavelengths; in size", "refractive index: LDA, of the electrons alone, at long wavelengths"], "in_general": "Perturbation theory gives the electronic permittivity and, except in most magnets, the Born charges. Where it can't take the ground state's functional, another stands in. Harmonic vibrations give the ions' part. Against measurements, r²SCAN's electronic permittivity was typically 5% off (HSE06's 2%), at worst 31% high or 66% low, and the top frequency 3%. Across 120 crystals, r²SCAN's static permittivity was typically 4% off below 20, and 21% above. Our DFT code gives the electrons' response and force constants. A repeat uses VASP. Our own scripts take slopes where runs give only forces or Berry phases, impose symmetry and sum rules, find the modes, and apply Gonze and Lee's formulas.", "caveats": ["In our tests r²SCAN's ε∞ was 7% above measurement in GaAs, but 29% in Cu₂O, whose band edge has d states.", "Our PAW files hold the 4f electrons of Dy in the core, as those of a trivalent ion, so its 4f moments and levels are left out unless a method treats that shell by name."]}, "caution": "Some of these results are doubtful; see the notes after them.", "values": {"electronic_permittivity": 8.79, "static_permittivity": 21.3, "refractive_index": 2.965, "birefringence": 1.013, "lowest_optical_vibration_at_Γ_in_cm⁻¹": 65, "highest_vibration_at_Γ_without_the_longitudinal_shift_in_cm⁻¹": 612, "highest_vibration_at_Γ_with_the_longitudinal_shift_in_cm⁻¹": 613}, "structure": {"cell": {"a": 11.951, "b": 5.561, "c": 7.003}, "sites": [["Ba", "4c", 0.0951, 0.25, 0.0692], ["Dy", "4c", 0.2113, 0.25, 0.6154], ["Dy", "4c", 0.4251, 0.25, 0.8979], ["Cu", "4c", 0.3398, 0.25, 0.286], ["O", "4c", 0.3998, 0.25, 0.5797], ["O", "8d", 0.0663, 0.5071, 0.6668], ["O", "8d", 0.2271, 0.0044, 0.3551]], "relaxed_in": "LDA", "starting_structure": "a measured one from the Crystallography Open Database"}, "notes_on_the_results": {"notes": ["Our DFT code calculated the response to a field and the vibrations at Γ by perturbation theory in LDA, for the relaxed crystal, in its magnetic order and averaged over that order's domains. The k-mesh may be coarse for the vibrations. It wasn't refined further, since a small error in their forces would change the static permittivity by under 4%.", "Electronic permittivity ε∞, with the ions held: 10.57 along a, 10.71 along b and 5.10 along c, with a mean of 8.79. Well below the gap and above the vibrations, the mean gives a refractive index of 2.965, and the birefringence is 1.013. In LDA, whose gaps are usually too narrow, the least direct gap is only 0.61 eV, so the index and the figures that follow from it may be too large. In our tests r²SCAN's ε∞ was 7% above measurement in GaAs, but 29% in Cu₂O, whose band edge has d states.", "Born charges in e, as means over directions, with their range over an element's sites: Ba +2.84, Dy +3.74 to +4.16, Cu +1.42, O −2.65 to −2.34.", "Static permittivity, with the ions free and the cell held: 22.1 along a, 23.3 along b and 18.4 along c, with a mean of 21.3. Of the 12.5 that the ions add to the mean, 1.38 comes from the vibration at 272 cm⁻¹ (kinetic energy 72% O, 16% Dy and 12% Cu), 1.32 from that at 209 cm⁻¹ (41% Cu, 37% O and 22% Dy) and 1.27 from that at 310 cm⁻¹ (79% O and 15% Cu). The lowest vibration that adds 0.1 or more is at 97 cm⁻¹ (80% Ba and 14% Dy), and adds 0.70. The polar vibrations' mean frequency, weighted by what each adds and taken over inverse squares, is 170 cm⁻¹.", "Optical vibrations at Γ, without the longitudinal shift, run from 65 to 612 cm⁻¹, and number 105. The lowest one's kinetic energy is 56% Ba and 34% Dy, and the highest one's 100% O. With the field that a long polar wave brings, the highest frequency in any direction is 613 cm⁻¹."], "on_the_method": {"caveats": ["In LDA, whose gaps are usually too narrow, the least direct gap is only 0.61 eV, so the index and the figures that follow from it may be too large."]}}, "run_times": {"this_calculation": ["Our DFT code, LDA DFPT Γ-point phonons, permittivity and Born charges with their ground state (72 atoms, 48 k-points, spin-polarised): 11 h on 32 vCPUs (AMD EPYC)."]}}